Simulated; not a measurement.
{"formula": "BaZrSi3O9", "space_group": "P-6c2", "property": "second-order optical susceptibility", "method": {"name": "r²SCAN perturbation theory to third order, for the electrons at low frequency with the ions held", "program": "The DFT code, with our own scripts for the figures over directions", "known_error": "In our tests on 17 crystals with gaps over 1.5 eV in r²SCAN, a main entry was typically 15% from the one measured with infrared light and at worst 3 times it, in NaNO₂, and small entries were far rougher."}, "notes": ["The response has local fields but no excitons, and keeps r²SCAN's own gap, which is about 5.4 eV on its k-mesh, though a mesh can miss the band edges.", "d is half of χ⁽²⁾, in Voigt's notation with x along a and z along c. Symmetry, and Kleinman's at low frequency, gives the entries that aren't listed, and all change sign in the inverted crystal.", "A powder's d is Kurtz and Perry's root mean square over orientations, which ignores phase matching. The largest d is a size, without its sign.", "Miller's ratio is the powder's d over the cube of the mean linear susceptibility.", "A direction in square brackets is a lattice vector's.", "The remaining notes are on the crystal's structure and ground state.", "The gap in r²SCAN is typically 20 to 30% too narrow, by our tests."], "values": {"powder_d_pm_per_V": 0.35, "largest_d_with_pump_and_harmonic_polarised_alike_pm_per_V": 0.51, "light_polarised_for_that_d": "along [1 −1 0]", "d_pm_per_V": {"d22": 0.51}, "refractive_indices_for_light_polarised": {"across c": 1.687, "along c": 1.696}, "miller_ratio_pm_per_V": 0.054}, "measured": ["Measured: refractive index 1.6751 (bazirite, at 589 nm, in the basal plane, synthetic).", "Measured: refractive index 1.691 (bazirite, at 589 nm, along c).", "Measured: refractive index 1.679 (bazirite, at 589 nm, in the basal plane, natural mineral).", "Measured: refractive index 1.6751 (bazirite, at 589 nm, in the basal plane).", "Measured: refractive index 1.685 (bazirite, at 589 nm, along c, synthetic)."], "structure": {"cell": {"a": 6.785, "c": 10.059}, "sites": [["Ba", "2a", 0, 0, 0], ["Zr", "2c", "1/3", "2/3", 0], ["Si", "6k", 0.4436, 0.054, 0.25], ["O", "6k", 0.4213, 0.2842, 0.25], ["O", "12l", 0.0857, 0.4061, 0.117]], "relaxed_in": "r²SCAN", "starting_structure": "a calculated one from the Materials Project"}, "ground_state": {"method": "r²SCAN", "program": "dft", "energy_above_hull_meV_per_atom": 0, "magnetic_order": "none"}, "run_times": {"this_property": ["r²SCAN DFPT Raman tensors and χ⁽²⁾ with their ground state (28 atoms, 18 k-points, further k-points of its own for the field's response): 60 s on 16 vCPUs (AMD EPYC)."]}}